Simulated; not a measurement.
{"subject": "Segregation of Sb in place of Si to the coincidence interface of Si-terminated NiSi2(111) with O-terminated α-quartz SiO2(0001)", "series": ["Guests in place of Si at the coincidence interface of Si-terminated NiSi2(111) with O-terminated α-quartz SiO2(0001), in which the guest changes", "Sb in place of Si at the interfaces of NiSi2 (fluorite), in which the other material or the faces that meet changes"], "method": "Plane-wave PAW r²SCAN, at a cutoff of 540 eV, with no spin–orbit coupling, zero-point energy or entropy. The periodic cell has 179 sites and one guest for every 0.88 nm² of the interface, 10.1 Å from its images. Its size is fixed, and its second interface, whose atoms are held, is 16.6 Å away across the NiSi2. The learned potential PET-MAD proposed forms at the interface from 77 starts. r²SCAN relaxed 6 of those forms, mostly the likeliest to be lowest. The perfect crystal, in a cell of 96 sites, was searched likewise. Throughout, the perfect crystal included, the guest replaces one Si atom. It may prefer another sort of site, which isn't compared here. A guest beside a vacancy wasn't tried, and a large one may lie lower there. Nor was it tried on the sites of the SiO2 or inside that, where it may lie lower. Relaxations ran to 0.015 eV/Å, looser than the program's default, on 4 k-points with a Gaussian smearing of 0.25 eV. Each energy is a single point on 24 k-points, at a smearing of 0.15 eV, with a search for lower electronic states, extrapolated to no smearing. In those the program solves a few k-points and interpolates to the rest, which isn't its default, and the search's trials take a coarser mesh. The other cells' meshes are about as dense. The other methods are such single points on r²SCAN's lowest structures, scaled to their own volume of NiSi2: PBEsol (510 eV, lengths × 1.0007) and RPBE (510 eV, lengths × 1.0174). Neighbours are an element's atoms up to 1.25 times as far as its nearest. A segregation energy is a form's energy less that of the guest's lowest form in the perfect crystal, so a negative one means that the interface binds it. Whether the guest would dissolve or precipitate isn't tested.", "known_errors": "In our tests on 6 cases at interfaces, twice the area moved the lowest segregation energy by 0.04 eV on average (8% of the mean size, and at most 0.11 eV), and the change in the work of separation by 0.07 eV on average (8% of the mean size, and at most 0.18 eV). Harder searches on other potentials found a form over 0.05 eV lower, in the bulk or at the interface, in none of 20 random cases, and on the faces in 4 of 20. None of those tests had a compound wire or SiO2. ", "lab_check": "Too few measurements could be compared to pass or fail our segregation energies at interfaces. Against the only one, a loosely measured enthalpy at Al's interface with Al₂O₃, r²SCAN bound the guest too weakly, by 57% of the measured size.", "clean_interface": {"method": "r²SCAN", "surface_cells_of_wire_and_partner": [7, 4], "angle_between_their_shortest_lattice_vectors_deg": 19.1, "wire_strain_percent": 0, "partner_principal_strains_percent": [2.4, 2.4], "wire_thickness_A": 16.6, "partner_thickness_A": 10.9, "wire_atoms_in_a_full_layer": 21, "wire_atoms_added_at_the_interface": 6, "wires_outer_layers": [{"atoms": 27, "spacing_from_the_partners_first_layer_A": 3.17}], "pairs_across_the_interface": {"Ni-O": {"shortest_A": 3.16}, "Ni-Si": {"shortest_A": 3.82}, "Si-O": {"shortest_A": 1.61, "within_2.12_A": {"pairs_per_nm2": 9.1, "mean_A": 1.64}}, "Si-Si": {"shortest_A": 3.04}}, "a_layer_of_the_wire": "It has 3 planes, over which its values are means. The outermost plane is 1.77 Å from the partner's first layer.", "work_of_separation_J_m2": 5.64, "parted_face": "The faces keep the interface's own arrangement or number of atoms, so they aren't both perfect.", "work_of_adhesion_against_a_perfect_face_J_m2": 4.92, "work_of_parting_one_layer_within_the_wire_J_m2": 2.64, "bonds_that_the_partners_bare_face_formed_A": {"O-O": [1.61, 1.61, 1.61, 1.62]}, "partner": "Every layer of it has distorted, by 0.22 to 0.83 Å.", "found_by": "learned potentials' searches over translations and the number of the wire's formula units, with the lowest forms relaxed in r²SCAN. The orientation and termination were chosen, and the interface was kept sharp.", "antisites": "The clean interface already has Ni on a site of the crystal's Si (4.9 Å from the plane). Sites here are named by their atoms in the clean cell. So a guest or vacancy in such an atom's place is really on the other sublattice, and its binding includes that antisite's removal, while the other element in its place restores the crystal's order."}, "in_the_perfect_crystal": [{"form": "in place of Si", "r²SCAN": {"site_without_the_guest": {"neighbours": "4 Ni at a mean 2.33 Å and 6 Si at a mean 2.69 Å", "Voronoi_volume_A3": 14.0}, "guest_to_neighbours_A": {"Ni": [2.46, 2.46, 2.46, 2.46], "Si": [2.79, 2.79, 2.79, 2.79, 2.79, 2.79]}, "guest_Voronoi_volume_A3": 16.0, "largest_move_of_the_host_A": 0.13, "guest_Bader_charge_e": 0.29}}], "at_the_interface": [{"form": "in place of Si, 1.4 Å from the plane (the roomiest site)", "such_places_per_nm2": 1.14, "r²SCAN": {"site_without_the_guest": {"neighbours": "3 Ni at a mean 2.28 Å and 3 Si at a mean 2.64 Å", "Voronoi_volume_A3": 21.5}, "guest_off_that_site_A": 0.67, "guest_to_neighbours_A": {"Ni": [2.55, 2.57, 2.59], "Si": [2.94, 3.07, 3.08, 3.16, 3.61], "O": [3.28, 3.44, 3.95, 4.08, 4.09]}, "guest_Voronoi_volume_A3": 24.5, "largest_move_of_the_host_A": 0.1, "guest_Bader_charge_e": 0.29, "segregation_energy_eV": -2.51}}, {"form": "in place of Si, 2.0 Å from the plane", "such_places_per_nm2": 1.14, "r²SCAN": {"site_without_the_guest": {"neighbours": "3 Ni at a mean 2.39 Å, 4 Si at a mean 2.63 Å and 2 O at a mean 3.44 Å", "Voronoi_volume_A3": 18.8}, "guest_off_that_site_A": 0.34, "guest_to_neighbours_A": {"Ni": [2.54, 2.56, 2.57], "Si": [2.58, 2.86, 2.89, 3.14], "O": [3.23, 3.66, 3.81]}, "guest_Voronoi_volume_A3": 22.4, "largest_move_of_the_host_A": 0.37, "guest_Bader_charge_e": 0.07, "segregation_energy_eV": -1.94}}, {"form": "in place of Si, 1.5 Å from the plane", "such_places_per_nm2": 1.14, "r²SCAN": {"site_without_the_guest": {"neighbours": "4 Ni at a mean 2.31 Å and 4 Si at a mean 2.69 Å", "Voronoi_volume_A3": 15.9}, "guest_off_that_site_A": 0.66, "guest_to_neighbours_A": {"Ni": [2.5, 2.55, 2.57, 2.73], "Si": [2.81, 2.85, 3.09, 3.21, 3.42, 3.42], "O": [3.11, 3.12, 3.65]}, "guest_Voronoi_volume_A3": 19.9, "largest_move_of_the_host_A": 0.33, "guest_Bader_charge_e": 0.33, "segregation_energy_eV": -1.63}}, {"form": "in place of Si, 2.2 Å from the plane", "such_places_per_nm2": 1.14, "r²SCAN": {"site_without_the_guest": {"neighbours": "3 Ni at a mean 2.33 Å and 4 Si at a mean 2.58 Å", "Voronoi_volume_A3": 17.2}, "guest_off_that_site_A": 0.54, "guest_to_neighbours_A": {"Ni": [2.5, 2.52, 2.66], "Si": [2.58, 2.84, 3.01, 3.05], "O": [3.16, 3.5, 3.64]}, "guest_Voronoi_volume_A3": 20.0, "largest_move_of_the_host_A": 0.29, "guest_Bader_charge_e": 0.25, "segregation_energy_eV": -1.63}}, {"form": "in place of Si, 0.7 Å from the plane", "such_places_per_nm2": 1.14, "r²SCAN": {"site_without_the_guest": {"neighbours": "4 Si at a mean 2.39 Å, 1 Ni at a mean 2.41 Å and 7 O at a mean 3.40 Å", "Voronoi_volume_A3": 16.7}, "guest_to_neighbours_A": {"Si": [2.59, 2.61, 2.63, 2.66], "Ni": [2.6], "O": [3.11, 3.19, 3.28, 3.35, 3.4, 3.55, 3.69, 3.81]}, "guest_Voronoi_volume_A3": 19.6, "largest_move_of_the_host_A": 0.44, "guest_Bader_charge_e": -0.18, "segregation_energy_eV": -1.5}}, {"form": "in place of Si, 2.1 Å from the plane", "such_places_per_nm2": 1.14, "r²SCAN": {"site_without_the_guest": {"neighbours": "3 Ni at a mean 2.36 Å and 4 Si at a mean 2.59 Å", "Voronoi_volume_A3": 17.3}, "guest_to_neighbours_A": {"Ni": [2.48, 2.49, 2.56], "Si": [2.55, 2.81, 2.83, 3.05], "O": [3.21, 3.67, 3.91]}, "guest_Voronoi_volume_A3": 21.2, "largest_move_of_the_host_A": 0.37, "guest_Bader_charge_e": 0.08, "segregation_energy_eV": -1.49}}], "lowest_form": {"segregation_energy_eV": {"r²SCAN": -2.51, "PBEsol": -2.23, "RPBE": -1.96}, "agreement": "The methods agree on the sign. In r²SCAN, PBEsol and RPBE the interface binds the guest. They span 0.55 eV, or 22% of the largest."}, "cohesion": {"method": "The cell is parted between its two materials by 13 Å of vacuum, with a dipole correction, and relaxed. The change in the work of separation is the guest's energy on the faces less that in its lowest form at the interface (Rice and Wang's measure), so a positive one strengthens it and a negative one embrittles it. This is ideal brittle parting, with no plasticity, and it matters only as far as the guest gathers there. r²SCAN relaxed 7 of the potential's forms on the faces. The two materials stay joined at the cell's second interface.", "lab_check": "This sort missed its lab check, of the sign of a guest's effect on adhesion. With the guest in the lowest form that counted on either face, r²SCAN (in some cases r²SCAN+rVV10) had the right sign in 12 of 13 cases where it lowers a measured adhesion, and in 6 of 11 where it raises one (3 of 11 before we found values on oxides' faces unsound, and stopped counting them). With the guest kept on the wire's face those were 9 of 13 and 9 of 11. Most of the measurements are loose, and a bare face can be far more reactive than a real one.", "doubts": ["The bare oxygen-rich face is far more reactive than a real one, and the lowest way of pairing its oxygens wasn't searched for.", "Some of these results are doubtful; see the notes after them."], "with_the_guest_on_the_face_of_the_wire": {"form": "in place of Si, 0.5 Å beneath the outermost plane of the face of NiSi2, though open to the vacuum", "r²SCAN": {"site_without_the_guest": {"neighbours": "2 Ni at a mean 2.44 Å and 3 Si at a mean 2.55 Å"}, "guest_to_neighbours_A": {"Ni": [2.64, 2.65], "Si": [2.72, 2.76, 2.91]}, "largest_move_of_the_host_A": 0.13, "guest_Bader_charge_e": 0.1, "change_in_work_function_eV": -0.24, "segregation_energy_eV": -3.15}, "change_in_work_of_separation_eV_per_guest": {"r²SCAN": -0.64, "PBEsol": -0.59, "RPBE": -0.65}, "at_this_coverage": {"r²SCAN": {"J_m2": -0.12, "percent_of_the_clean_work": -2.1}}, "agreement": "The methods agree on the sign. In r²SCAN, PBEsol and RPBE it lowers the work of this parting, which may not be the easiest. They span 0.06 eV, or 9% of the largest."}, "with_the_guest_on_the_face_of_the_other_material": "No value is given. That parting may be the easier one.", "notes_on_the_results": {"doubts": ["Relaxed again without the guest, the host of the form on the NiSi2 ends in another form, 0.33 eV below the clean parted cell in r²SCAN. The guest's energies there count from that host. If it takes that form only once the guest has gone, they're too high by as much.", "The clean NiSi2 parts more easily within itself, so this isn't where the joint would break, and its own atoms may also gain by staying on the other face."]}}, "structure": {"about": "The lowest form at the interface, relaxed in r²SCAN, in Å, from the guest outwards. The interface is normal to z.", "cell": [[9.52, 3.298, 0.0], [-7.616, 6.596, 0.0], [-0.195, -0.336, 27.53]], "atoms": "Sb 0.00 0.00 0.00; Ni 0.00 -2.39 -0.88; Ni 1.94 0.84 -1.45; Ni -1.91 0.89 -1.51; Si 0.00 1.96 -2.19; Si -1.74 -1.35 -2.13; Si 1.72 -1.40 -2.13; Si -0.23 -2.83 1.38; O -1.42 -2.01 2.17; O -2.55 0.47 2.26; Si 1.81 3.03 -0.77; Si -1.91 3.09 -0.77; Si -2.12 -0.86 3.09; Si -3.88 -0.09 -0.61; Si 3.86 -0.22 -0.69; O 1.01 -2.92 2.46; Si 1.38 3.49 1.54; Si 1.95 -3.53 -0.58; O 2.29 2.41 2.37; O 1.31 0.42 3.85; O -0.10 3.42 2.26; Si -2.04 -3.54 -0.64; Ni -0.05 -2.40 -3.48; Si 1.87 0.87 -3.71; Si -3.82 1.13 1.46; O 3.43 -0.02 2.52; Si -1.96 0.87 -3.75; Si 2.64 1.14 3.31; O -1.14 -0.41 4.28; Ni -0.05 4.22 -1.54; Ni -3.77 -2.33 -1.41; Si 4.31 -0.96 1.53; Ni 3.76 -2.44 -1.54; Si 3.81 2.03 -2.05; Si -3.85 1.93 -2.18; Ni -0.04 1.93 -4.53; Si -0.07 -4.40 -2.27; Si 0.26 -0.05 4.98; Ni 1.95 -1.26 -4.52; Si 3.92 -3.16 0.77; Ni -2.03 -1.27 -4.54; Si -0.04 -0.34 -5.16; O -3.49 -1.44 3.72; Si -0.03 4.15 -3.78; O -2.09 3.46 3.96; O -5.07 1.34 2.53; Si 3.78 -2.40 -3.77; O 2.89 -3.19 4.15; O 0.77 -1.37 5.77; O 3.53 1.67 4.54; Ni -5.84 0.97 -1.49; O 0.05 1.17 6.00; Ni 3.78 1.98 -4.45; Si 5.65 -1.27 -2.16; Ni -3.88 2.00 -4.51; O 5.79 -1.11 2.24; Si 1.87 3.03 -5.23; Si -1.94 3.07 -5.22; Si 3.81 -0.19 -5.23; Si 1.77 -3.46 -5.18; Si -1.85 -3.45 -5.17; Si -3.88 -0.20 -5.25; Si -4.47 -1.32 5.01; Si 5.70 0.90 -3.68; Si -5.77 0.89 -3.74; O 1.16 3.60 5.85; Si -0.04 1.95 -6.81; Si -0.66 -4.85 5.13; Si 1.86 -1.32 -6.80; Si -5.83 2.54 3.34; O -0.60 -3.64 6.18; Si 4.26 -3.00 4.98; Si -1.96 -1.31 -6.81; O -4.42 0.14 5.70; Si 0.03 -2.32 6.86; O 4.38 -1.52 5.60; Si 0.64 2.43 6.83; Ni 5.71 -1.30 -4.50; O -3.36 2.50 6.15; Ni -0.05 -0.24 -7.59; Si 6.59 -2.20 3.16; O -1.18 -1.49 7.50; Si 3.77 1.98 -6.78; Si -3.99 1.19 6.85; Ni -7.81 1.91 0.14; Si -3.88 2.00 -6.80; O 1.90 1.95 7.72; O 5.52 0.85 6.06; O -0.61 2.97 7.69; O -2.82 0.58 7.76; O -6.92 1.78 4.25; Si 4.93 -0.49 6.73; Ni 1.87 3.08 -7.55; Ni -1.95 3.08 -7.54; Ni 3.77 -0.20 -7.56; O 3.65 -0.10 7.63; Ni -3.87 -0.20 -7.58; O 1.09 -2.78 8.00; Ni 1.85 -3.51 -7.59; Ni -1.96 -3.50 -7.58; Si 1.86 0.88 -8.33; Si -1.96 0.89 -8.32; Si -0.05 -2.42 -8.37; O 7.55 -1.38 4.18; Si -1.95 -0.52 8.53; Si 5.69 -1.29 -6.79; Si 2.79 0.89 8.55; Ni -7.66 1.88 -4.58; Si -0.04 4.18 -8.31; Si 3.77 -2.40 -8.31; O -0.86 0.28 9.41; O -5.28 1.54 7.77; O 1.78 -0.11 9.36; O 6.16 -1.14 7.57; Si 1.62 -4.06 8.84; O -2.97 -1.46 9.36; Si -0.06 -0.23 -9.93; Si 5.66 0.90 -8.35; Si -5.77 0.88 -8.37; Si 0.50 0.25 10.28; O 3.84 1.76 9.44; Si -7.67 1.99 -6.84; Si -1.94 3.08 -9.88; Si 1.85 3.08 -9.90; Si 3.76 -0.20 -9.90; Si -3.86 -0.21 -9.92; O 4.89 -2.71 9.11; Si 1.87 -3.53 -9.93; Si -1.97 -3.50 -9.93; O -0.23 4.41 9.77; Ni 1.84 0.91 -10.62; Ni -1.96 0.90 -10.63; Si 6.37 -2.42 8.55; O 2.65 -3.63 9.99; Ni -0.04 -2.45 -10.70; O 0.91 1.70 10.89; Si -4.29 -1.59 10.27; Ni -0.05 4.18 -10.60; Ni 3.79 -2.41 -10.61; O 0.22 -0.78 11.49; Si 4.01 -2.90 10.46; Si 1.89 -1.28 -11.37; Si -0.06 2.00 -11.47; Si -1.97 -1.30 -11.44; Si -0.87 -4.98 10.62; O 3.58 -1.55 11.25; O -2.67 2.76 11.41; Ni 5.63 0.90 -10.65; O -1.42 -3.69 11.44; O -4.24 -0.37 11.35; Ni -5.77 0.84 -10.69; O -7.26 1.87 9.60; Si -3.86 1.99 -11.40; O 5.29 0.30 11.05; Si 3.71 1.94 -11.61; O 1.51 3.90 11.84; Si 1.42 2.28 12.35; Si 5.69 -1.30 -11.48; Si 4.32 -0.41 12.21; Si -0.26 -0.57 13.07; Si 1.79 0.85 -13.04; Si -1.98 0.93 -13.10; Si -0.12 -2.43 -13.08; Si -2.21 2.78 12.99; Si -4.11 -0.52 12.99; Si -2.11 -3.70 12.96; Si -0.05 4.19 -13.02; Ni 1.80 -1.35 -13.54; Si 3.80 -2.37 -13.04; Si 1.69 -3.82 13.21; Ni -2.01 -1.26 -13.66; Ni -0.09 2.03 -13.72; Si -7.68 1.93 -11.48; Ni 3.44 1.50 13.58; Si 5.61 0.93 -13.06; Ni -3.91 1.96 -13.61; Si -5.81 0.75 -13.12; Ni 5.73 -1.25 -13.74; Ni -7.67 1.96 -13.71"}, "run_times": ["relaxations with the learned potential PET-MAD, which propose the guest's sites, 3 runs (96 to 179 atoms): 75 to 1,023 s each on 16 vCPUs (AMD EPYC, Intel Xeon).", "r²SCAN relaxation, 10 runs (96 to 179 atoms): 122 to 591 s each on 8 vCPUs (AMD EPYC, Intel Xeon).", "r²SCAN single point, with a search for lower electronic states, in the DFT code, 2 runs (96 atoms): 524 to 754 s each on 8 vCPUs (AMD EPYC).", "PBEsol stresses of the perfect crystal, for its lattice, in the DFT code (3 atoms): 6 s on 16 vCPUs (AMD EPYC).", "PBEsol single point, with a search for lower electronic states, in the DFT code, 2 runs (96 atoms): 288 to 307 s each on 8 vCPUs (Intel Xeon).", "RPBE stresses of the perfect crystal, for its lattice, in the DFT code (3 atoms): 6 s on 16 vCPUs (AMD EPYC).", "RPBE single point, with a search for lower electronic states, in the DFT code, 2 runs (96 atoms): 368 to 797 s each on 8 vCPUs (Intel Xeon).", "r²SCAN single point, with a search for lower electronic states, in the DFT code, 12 runs (179 atoms): 533 to 3,480 s each on 16 vCPUs (AMD EPYC, Intel Xeon).", "PBEsol single point, with a search for lower electronic states, in the DFT code, 3 runs (179 atoms): 385 to 417 s each on 16 vCPUs (AMD EPYC, Intel Xeon).", "RPBE single point, with a search for lower electronic states, in the DFT code, 3 runs (179 atoms): 365 to 550 s each on 16 vCPUs (AMD EPYC, Intel Xeon).", "r²SCAN relaxation, 12 runs (179 atoms): 216 to 1,078 s each on 16 vCPUs (AMD EPYC, Intel Xeon).", "PBEsol single point, with a search for lower electronic states, in the DFT code, 3 runs (179 atoms): 31 to 33 s each on one H100.", "RPBE single point, with a search for lower electronic states, in the DFT code, 3 runs (179 atoms): 38 to 48 s each on one H100."]}